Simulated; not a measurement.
{"series": "The ions of MoO2(OMe)ₙ, in the gas", "what_changes": "the number of OMe ligands, n", "about": "These values are gathered from the members' own records, and the series may have further members that aren't given here. A pair of members is compared in the methods that have both. The methods disagree on it if two put it in opposite orders, each by more than any stated margin, and it's otherwise too close to tell if one is within that margin. Signs are counted likewise. A percentage is null where the mean size is within the margin. Agreement between methods doesn't show that they're right.", "quantities": [{"quantity": "the vertical ionisation energy, in eV", "methods_and_checks": ["Single points in PySCF, in a triple-zeta basis with diffuse functions (quadruple zeta for CCSD(T)), on ωB97X-D3(BJ) structures, with a shared spin–orbit shift and, unless the value is vertical, zero-point energy. A member may never have been made. The check that follows covers only the members that are marked as within it. On 24 measured vertical ionisation energies of transition metals' compounds (d⁰ and d¹⁰ halides and oxides, metallocenes and two carbonyls), ωB97M-V is off by a mean of 0.22 eV (2.3%), which passes the limit of 5% that was set beforehand, as do its trends."], "members": [{"member": "MoO2", "note": "In the reference determinant of B2GP-PLYP-D3(BJ), MoO2⁺ at the neutral's structure is a mixture of spins (⟨S²⟩ is 1.34, against 0.75 for a pure doublet), which makes B2GP-PLYP-D3(BJ) less sure.", "ωB97M-V": 8.78, "PBE0-D3(BJ)": 8.85, "r²SCAN-D4": 8.77, "B2GP-PLYP-D3(BJ)": 9.39, "CCSD(T)": 8.55}, {"member": "MoO2(OMe)", "ωB97M-V": 9.01, "PBE0-D3(BJ)": 8.95, "r²SCAN-D4": 8.76, "B2GP-PLYP-D3(BJ)": 8.54, "CCSD(T)": 8.78}, {"member": "MoO2(OMe)2", "note": "In the reference determinant of B2GP-PLYP-D3(BJ), MoO2(OMe)2⁺ at the neutral's structure is a mixture of spins (⟨S²⟩ is 0.91, against 0.75 for a pure doublet), which makes B2GP-PLYP-D3(BJ) less sure.", "ωB97M-V": 10.91, "PBE0-D3(BJ)": 10.52, "r²SCAN-D4": 10.17, "B2GP-PLYP-D3(BJ)": 10.84, "CCSD(T)": 10.87}], "agreement": {"margin": 0.05, "all methods": {"on_each_member's_sign": {"agree": 3, "disagree": 0}, "on_each_pair's_order": {"agree": 2, "disagree": 1}}, "PBE0-D3(BJ) against ωB97M-V": {"on_each_member's_sign": {"agree": 3, "disagree": 0}, "on_each_pair's_order": {"agree": 3, "disagree": 0}, "mean_difference": -0.127, "mean_absolute_difference_as_percent_of_the_mean_size": 1.8, "mean_absolute_difference_in_changes_between_members_as_percent_of_their_mean_size": 21.6}, "r²SCAN-D4 against ωB97M-V": {"on_each_member's_sign": {"agree": 3, "disagree": 0}, "on_each_pair's_order": {"agree": 2, "disagree": 0, "too_close_to_tell": 1}, "mean_difference": -0.333, "mean_absolute_difference_as_percent_of_the_mean_size": 3.5, "mean_absolute_difference_in_changes_between_members_as_percent_of_their_mean_size": 34.3}, "B2GP-PLYP-D3(BJ) against ωB97M-V": {"on_each_member's_sign": {"agree": 3, "disagree": 0}, "on_each_pair's_order": {"agree": 2, "disagree": 1}, "mean_difference": 0.0233, "mean_absolute_difference_as_percent_of_the_mean_size": 4.0, "mean_absolute_difference_in_changes_between_members_as_percent_of_their_mean_size": 50.7}, "CCSD(T) against ωB97M-V": {"on_each_member's_sign": {"agree": 3, "disagree": 0}, "on_each_pair's_order": {"agree": 3, "disagree": 0}, "mean_difference": -0.167, "mean_absolute_difference_as_percent_of_the_mean_size": 1.7, "mean_absolute_difference_in_changes_between_members_as_percent_of_their_mean_size": 8.9}}}, {"quantity": "the adiabatic ionisation energy, in eV", "methods_and_checks": ["Single points in PySCF, in a triple-zeta basis with diffuse functions (quadruple zeta for CCSD(T)), on ωB97X-D3(BJ) structures, with a shared spin–orbit shift and, unless the value is vertical, zero-point energy. A member may never have been made. Each ion has the lowest form that any start reached. Other isomers weren't searched for, and may lie lower. The check that follows covers only the members that are marked as within it. On 23 measured adiabatic ionisation energies of transition metals' compounds (small oxides, carbonyls, Cp compounds and three monofluorides), ωB97M-V is off by a mean of 0.22 eV (2.9%), which passes the limit of 5% that was set beforehand, as do its trends."], "members": [{"member": "MoO2", "note": "It's within the check. In the reference determinant of B2GP-PLYP-D3(BJ), MoO2⁺ is a mixture of spins (⟨S²⟩ is 0.91, against 0.75 for a pure doublet), which makes B2GP-PLYP-D3(BJ) less sure.", "ωB97M-V": 8.63, "PBE0-D3(BJ)": 8.69, "r²SCAN-D4": 8.65, "B2GP-PLYP-D3(BJ)": 8.6, "CCSD(T)": 8.46}, {"member": "MoO2(OMe)", "ωB97M-V": 8.7, "PBE0-D3(BJ)": 8.6, "r²SCAN-D4": 8.47, "B2GP-PLYP-D3(BJ)": 8.3, "CCSD(T)": 8.53}, {"member": "MoO2(OMe)2", "ωB97M-V": 10.18, "PBE0-D3(BJ)": 10.03, "r²SCAN-D4": 9.96, "B2GP-PLYP-D3(BJ)": 10.3, "CCSD(T)": 10.3}], "agreement": {"margin": 0.05, "all methods": {"on_each_member's_sign": {"agree": 3, "disagree": 0}, "on_each_pair's_order": {"agree": 2, "disagree": 1}}, "PBE0-D3(BJ) against ωB97M-V": {"on_each_member's_sign": {"agree": 3, "disagree": 0}, "on_each_pair's_order": {"agree": 2, "disagree": 1}, "mean_difference": -0.0633, "mean_absolute_difference_as_percent_of_the_mean_size": 1.1, "mean_absolute_difference_in_changes_between_members_as_percent_of_their_mean_size": 13.5}, "r²SCAN-D4 against ωB97M-V": {"on_each_member's_sign": {"agree": 3, "disagree": 0}, "on_each_pair's_order": {"agree": 2, "disagree": 1}, "mean_difference": -0.143, "mean_absolute_difference_as_percent_of_the_mean_size": 1.7, "mean_absolute_difference_in_changes_between_members_as_percent_of_their_mean_size": 16.1}, "B2GP-PLYP-D3(BJ) against ωB97M-V": {"on_each_member's_sign": {"agree": 3, "disagree": 0}, "on_each_pair's_order": {"agree": 2, "disagree": 1}, "mean_difference": -0.103, "mean_absolute_difference_as_percent_of_the_mean_size": 2.0, "mean_absolute_difference_in_changes_between_members_as_percent_of_their_mean_size": 33.5}, "CCSD(T) against ωB97M-V": {"on_each_member's_sign": {"agree": 3, "disagree": 0}, "on_each_pair's_order": {"agree": 3, "disagree": 0}, "mean_difference": -0.0733, "mean_absolute_difference_as_percent_of_the_mean_size": 1.7, "mean_absolute_difference_in_changes_between_members_as_percent_of_their_mean_size": 18.7}}}, {"quantity": "the adiabatic electron affinity, in eV", "methods_and_checks": ["Single points in PySCF, in a triple-zeta basis with diffuse functions (quadruple zeta for CCSD(T)), on ωB97X-D3(BJ) structures, with a shared spin–orbit shift and, unless the value is vertical, zero-point energy. A member may never have been made. Each ion has the lowest form that any start reached. Other isomers weren't searched for, and may lie lower. The check that follows covers only the members that are marked as within it. On 36 measured adiabatic electron affinities of transition metals' compounds (mostly oxides and carbonyls, with only two halides), ωB97M-V is off by a mean of 0.20 eV (9.8%), which passes the limit of 12% that was set beforehand, as do its trends."], "members": [{"member": "MoO2", "note": "It's within the check.", "ωB97M-V": 2.09, "PBE0-D3(BJ)": 2.06, "r²SCAN-D4": 1.97, "B2GP-PLYP-D3(BJ)": 1.87, "CCSD(T)": 2.07}, {"member": "MoO2(OMe)", "ωB97M-V": 1.91, "PBE0-D3(BJ)": 1.68, "r²SCAN-D4": 1.58, "B2GP-PLYP-D3(BJ)": 1.7, "CCSD(T)": 1.87}, {"member": "MoO2(OMe)2", "ωB97M-V": 1.47, "PBE0-D3(BJ)": 1.31, "r²SCAN-D4": 1.15, "B2GP-PLYP-D3(BJ)": 1.09, "CCSD(T)": 1.29}], "agreement": {"margin": 0.05, "all methods": {"on_each_member's_sign": {"agree": 3, "disagree": 0}, "on_each_pair's_order": {"agree": 3, "disagree": 0}}, "PBE0-D3(BJ) against ωB97M-V": {"on_each_member's_sign": {"agree": 3, "disagree": 0}, "on_each_pair's_order": {"agree": 3, "disagree": 0}, "mean_difference": -0.14, "mean_absolute_difference_as_percent_of_the_mean_size": 7.7, "mean_absolute_difference_in_changes_between_members_as_percent_of_their_mean_size": 32.3}, "r²SCAN-D4 against ωB97M-V": {"on_each_member's_sign": {"agree": 3, "disagree": 0}, "on_each_pair's_order": {"agree": 3, "disagree": 0}, "mean_difference": -0.257, "mean_absolute_difference_as_percent_of_the_mean_size": 14.1, "mean_absolute_difference_in_changes_between_members_as_percent_of_their_mean_size": 33.9}, "B2GP-PLYP-D3(BJ) against ωB97M-V": {"on_each_member's_sign": {"agree": 3, "disagree": 0}, "on_each_pair's_order": {"agree": 3, "disagree": 0}, "mean_difference": -0.27, "mean_absolute_difference_as_percent_of_the_mean_size": 14.8, "mean_absolute_difference_in_changes_between_members_as_percent_of_their_mean_size": 27.4}, "CCSD(T) against ωB97M-V": {"on_each_member's_sign": {"agree": 3, "disagree": 0}, "on_each_pair's_order": {"agree": 3, "disagree": 0}, "mean_difference": -0.08, "mean_absolute_difference_as_percent_of_the_mean_size": 4.4, "mean_absolute_difference_in_changes_between_members_as_percent_of_their_mean_size": 25.8}}}, {"quantity": "the peak of the total cross section for ionisation by electrons, in Å²", "methods_and_checks": ["The binary-encounter-Bethe (BEB) model, on PySCF's Hartree–Fock orbitals with its threshold moved to DFT's ionisation energy, or on G₀W₀'s levels from ωB97X-D3(BJ). Both have core potentials beyond Ne. On 1 measured peak cross section of a transition metal's compound, BEB on Hartree–Fock's levels is off by 0.30 Å² (2.0%), but that is too few to judge."], "members": [{"member": "MoO2", "BEB on Hartree–Fock's levels": 7.2, "BEB on G₀W₀'s levels": 8.56}, {"member": "MoO2(OMe)", "BEB on Hartree–Fock's levels": 10.4, "BEB on G₀W₀'s levels": 12.4}, {"member": "MoO2(OMe)2", "BEB on Hartree–Fock's levels": 14.1, "BEB on G₀W₀'s levels": 16.9}], "agreement": {"BEB on G₀W₀'s levels against BEB on Hartree–Fock's levels": {"on_each_member's_sign": {"agree": 3, "disagree": 0}, "on_each_pair's_order": {"agree": 3, "disagree": 0}, "mean_difference": 2.05, "mean_absolute_difference_as_percent_of_the_mean_size": 19.4, "mean_absolute_difference_in_changes_between_members_as_percent_of_their_mean_size": 20.9}}}, {"quantity": "the mean static electronic polarisability, in Å³", "methods_and_checks": ["ωB97M-V without its VV10 term, in PySCF, with all electrons in x2c-TZVPPall and diffuse functions. The polarisability is the electronic part alone, from the dipole in small static fields. The check that follows covers only the members that are marked as within it. On 16 measured polarisabilities (of hydrides, halides, three metallocenes and OsO4), ωB97M-V is off by a mean of 0.31 Å³ (3.6%), which passes the limit of 6% that was set beforehand, as do its trends."], "members": [{"member": "MoO2", "ωB97M-V": 7.73}, {"member": "MoO2(OMe)", "ωB97M-V": 9.37}, {"member": "MoO2(OMe)2", "ωB97M-V": 11.9}]}]}